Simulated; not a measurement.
{"formula": "SrMg3SnN4", "space_group": "Cm", "property": "elastic stiffness", "method": {"name": "r²SCAN, from the stresses under strains of about 1% with the atoms relaxed, at 0 K", "program": "dft", "known_error": "In our tests of r²SCAN on semiconductors and insulators without moments, the bulk modulus was typically 6% from the measured one (167 crystals), and the shear modulus 4%, mostly too high (57)."}, "notes": ["The constants are the independent ones, in Voigt's notation, with x along a and y in the plane of a and b.", "The first three moduli are a polycrystal's, as Hill's means of Reuss's and Voigt's bounds, and they give the sound speeds and the Debye temperature. The hydrostatic bulk modulus is a single crystal's, in the limit of zero pressure. The minimum conductivity is Cahill's estimate of what vibrations alone would carry in the same solid fully disordered, at high temperature, and isn't the crystal's.", "An elastically stable crystal can still have unstable vibrations.", "The values leave out spin–orbit coupling.", "The remaining notes are on the crystal's structure and ground state.", "The gap in r²SCAN is typically 20 to 30% too narrow, by our tests."], "structure": {"cell": {"a": 12.083, "b": 3.453, "c": 8.53, "beta": 134.4}, "sites": [["Sr", "2a", 0, 0, 0], ["Mg", "2a", 0.176, 0, 0.8396], ["Mg", "2a", 0.3687, 0, 0.5541], ["Mg", "2a", 0.8035, 0, 0.1846], ["Sn", "2a", 0.6291, 0, 0.458], ["N", "2a", 0.2334, 0, 0.6591], ["N", "2a", 0.3999, 0, 0.1829], ["N", "2a", 0.5886, 0, 0.8559], ["N", "2a", 0.7475, 0, 0.3628]], "relaxed_in": "r²SCAN", "starting_structure": "a calculated one, made by putting other elements into a structure from the Materials Project or the Crystallography Open Database and relaxing it with the learned potential PET-OMat"}, "values": {"bulk_modulus_GPa": 106, "shear_modulus_GPa": 54.8, "young_modulus_GPa": 140, "poisson_ratio": 0.28, "elastically_stable": true, "elastic_constants_GPa": {"C11": 163, "C12": 57.9, "C13": 93.7, "C22": 218, "C23": 59.0, "C33": 158, "C44": 53.0, "C55": 78.3, "C66": 48.8, "C15": 16.8, "C25": -2.5, "C35": 2.2, "C46": -3.3}, "density_g_per_cm3": 4.38, "hydrostatic_bulk_modulus_GPa": 106, "bulk_modulus_bounds_GPa": [106, 107], "shear_modulus_bounds_GPa": [51.8, 57.9], "universal_anisotropy_index": 0.6, "bulk_over_shear_modulus": 1.94, "young_moduli_along_x_y_z_GPa": [101, 190, 100], "linear_compressibilities_along_x_y_z_per_TPa": [3.31, 2.8, 3.33], "longitudinal_sound_speed_km_per_s": 6.4, "transverse_sound_speed_km_per_s": 3.54, "mean_sound_speed_km_per_s": 3.94, "debye_temperature_K": 486, "minimum_lattice_thermal_conductivity_W_per_m_K": 1.3}, "ground_state": {"method": "r²SCAN", "program": "dft", "energy_above_hull_meV_per_atom": 34, "magnetic_order": "none"}, "notes_on_the_results": {"notes": ["The remaining notes are on the crystal's structure and ground state.", "The crystal lies 34 meV per atom above another structure of this formula, one built by analogy with a form of SrMg₃SiN₄, in space group I4_1/a."]}, "run_times": {"this_property": ["r²SCAN relaxation in a fixed cell for the elastic constants, 9 runs (9 atoms, 160 k-points): from 12 s (2 steps) to 80 s (5 steps) on 4 vCPUs, summing to 6.4 min."]}}